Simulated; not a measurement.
{"formula": "Mg5Al7O16", "space_group": "P2/m", "property": "surface energy and work function", "of": {"face": "(1 0 0)", "terminations": ["2 O, with 2 Al at 0.12 Å beneath it as cut", "Mg2Al2O4, with 2 O at 1.26 Å and MgAl at 1.47 Å beneath it as cut"]}, "method": {"name": "r²SCAN on a slab", "program": "dft", "known_error": "In our r²SCAN tests on four faces of Fe and Ni, work functions were 0.25 to 1.0 eV too low, and Fe's mean surface energy matched measurement; other magnets' are untested."}, "notes": ["The slab was started in the crystal's magnetic order, and no other was tried at the face.", "The surface stress is rough: in our test on one face of a metal, it went from 0.8 to 1.9 N/m with the mesh and the thickness.", "The cut breaks 17.1 Al–O (1.90 to 1.94 Å) and 4.3 Mg–O (1.94 to 1.95 Å) bonds per nm², for the two new faces together.", "The slab's two sides differ, so its energy and stress are their means, and any pair of numbers is in the order of the terminations.", "The slab is bare and stoichiometric. A learned potential (PET-OMat) chose its cut and starting positions, from which r²SCAN relaxed it, with its middle held. A reconstruction may have been missed, and no other thickness was tried.", "The remaining notes are on the crystal's structure and ground state.", "Without a U, r²SCAN can turn an insulating oxide or halide with moments into a metal.", "r²SCAN can give a metal moments that are too large, or that the real one lacks, and can choose the wrong order."], "caution": "The crystal's structure or ground state is in some doubt; see the notes after the results.", "structure": {"cell": {"a": 5.748, "b": 5.74, "c": 8.161, "beta": 90.94}, "sites": [["Mg", "1a", 0, 0, 0], ["Mg", "2m", 0.2464, 0, 0.3772], ["Mg", "2n", 0.2482, 0.5, 0.1261], ["Al", "1d", 0.5, 0, 0], ["Al", "1f", 0, 0.5, 0.5], ["Al", "1h", 0.5, 0.5, 0.5], ["Al", "4o", 0.257, 0.2504, 0.7473], ["O", "2m", 0.0419, 0, 0.7507], ["O", "2m", 0.4818, 0, 0.7629], ["O", "2n", 0.0305, 0.5, 0.7357], ["O", "2n", 0.4777, 0.5, 0.7313], ["O", "4o", 0.2504, 0.2789, 0.5126], ["O", "4o", 0.2671, 0.2333, 0.9795]], "relaxed_in": "r²SCAN", "starting_structure": "a calculated one from the Materials Project", "slab": {"atoms": 56, "thickness_A": 11.5, "surface_cell": {"a": 5.74, "b": 8.16, "gamma": 90.0}}}, "values": {"mean_surface_energy_J_per_m2": 1.92, "work_function_eV": [7.15, 5.63], "mean_tensile_surface_stress_averaged_over_directions_N_per_m": -0.6, "outer_atoms_move_out_from_slab_middle_A": [{"O": 0.1}, {"Mg": -0.17, "O": 0.04, "Al": -0.35}]}, "ground_state": {"method": "r²SCAN", "program": "dft", "energy_above_hull_meV_per_atom": 56, "magnetic_order": "ferromagnetic", "kind_of_order_is_decided_in_this_method": false}, "notes_on_the_results": {"notes": ["Another cut of this face gives 1.94 J/m², as the mean of its two sides.", "The remaining notes are on the crystal's structure and ground state.", "The ground state's Fermi level lies about 0.2 eV below a gap of about 5.8 eV, with 1 hole between them for every 28 atoms. A functional without exact exchange, or a high symmetry, can spread out a carrier that the real crystal traps."]}, "run_times": {"this_property": ["The learned potential PET-OMat, first guess at the structure, which DFT may not use (28 atoms): 9 s on 4 vCPUs (Intel Xeon).", "The learned potential PET-OMat, screening and relaxations of candidate slabs, 4 runs: from 72 s (at most 96 atoms, 1 face) to 4.3 min (at most 200 atoms, 5 faces) on 16 vCPUs (Intel Xeon), summing to 10 min.", "r²SCAN relaxation in a fixed cell, 5 runs (56 atoms, spin-polarised, cell with vacuum): from 62 s (35 k-points, 6 steps) to 2.9 min (49 k-points, 6 steps) on 16 vCPUs (AMD EPYC), summing to 7.8 min.", "r²SCAN single point (56 atoms, 100 k-points, spin-polarised, cell with vacuum): 9 s on one H100 GPU.", "r²SCAN single point, 7 runs (spin-polarised): from 33 s (28 atoms, 840 k-points) to 3.5 min (56 atoms, 70 k-points, cell with vacuum) on 16 vCPUs, summing to 13 min.", "r²SCAN single point with band energies (56 atoms, 70 k-points, bands at 29 k-points, spin-polarised, cell with vacuum): 4.4 min on 16 vCPUs (Intel Xeon).", "Together these used 9.4 vCPU-hours and 9 s of an H100.", "These runs were for 5 cuts of its faces together."]}}